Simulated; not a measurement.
{"property": "capture of carriers at a defect's level", "host": "monoclinic ZrO₂", "formula": "ZrO2", "space_group": "P2_1/c", "defect": "Rh on a site of Zr", "symbol": "Rh_Zr", "level": "(-1/-2)", "series": ["Capture at the levels of Rh_Zr in monoclinic ZrO₂", "Capture at the (-1/-2) level of Rh_Zr in monoclinic ZrO₂, alone and with a neighbouring defect", "Capture at the (-1/-2) level of defects on a site of Zr in monoclinic ZrO₂", "Capture at the (-1/-2) level of Rh on a cation's site, in several hosts"], "method": "Every value is calculated by DFT, and not measured, in our plane-wave PAW DFT code. Each is under its method's name: the screened hybrid HSE06; DD-r²SCAN, which is r²SCAN with a share of 1/ε∞ = 0.206 of unscreened exact exchange; the middle-range hybrid HISS; or plain r²SCAN, whose gap is too narrow. The cell has 144 sites, on r²SCAN's lattice, with one mean-value k-point and smooth cutoffs centred on 510 eV (HSE06 and HISS) and 540 eV (DD-r²SCAN and r²SCAN). Each charge's start came from a search of many sites, shapes and spins in r²SCAN and HSE06. HSE06 relaxed those starts. To find two states that a downhill path joins, one charge's structure is then given the other charge and relaxed. Each method relaxed both states at those spins, and followed each along the line through the minima, with closed shells kept unpolarised. Lower electronic states were searched for at both minima's structures, and not at the other points. The points take a looser SCF tolerance than the default, which moved a test's energy by under 0.2 meV. Where the carrier leaves its orbital on the defect, the difference of the two curves is extended as a straight line. Levels have Kumagai and Oba's correction (Phys. Rev. B 89, 195205), and count from that method's own band edges. The ions beyond the cell are added, as a second vibration that a point charge displaces, to the relaxation energies, Huang–Rhys factors, light, barriers and cross-sections. Cross-sections follow Alkauskas, Yan and Van de Walle (Phys. Rev. B 90, 075202), on each method's anharmonic curves. All take HSE06's electron–phonon coupling with the bands within 26 meV of the edge, uncorrected for the cell's charge, and a point charge's Sommerfeld factor at HSE06's harmonic mean mass. That analysis is by our own code. There is no spin–orbit coupling, dispersion term, vibrational entropy or narrowing of the gap by vibrations.", "lab_check": {"result": "This kind missed most of the marks that were set before it was compared with measurements. Only its levels passed. The figures are HSE06's, mostly for Si, Ge and GaN, and no gate oxide or silicon nitride was checked.", "levels": "Passed in HSE06 and DD-r²SCAN, and missed in the other two. 55 of 57 were found, and missed by 0.13 eV on average (10% of the gap), and by up to 0.67. DD-r²SCAN's missed by 0.13, HISS's by 0.18 and r²SCAN's by 0.28. Differences within a host missed by 0.14 eV, which is 90% of their mean size, though those over 0.2 eV had the right sign in 93% of pairs. The only three in oxides (Ga₂O₃ and ZnO) were all about 0.4 eV too shallow (34 to 71% of their depth). HSE06's gaps of GaN and AlN are 8% too narrow, and the other hybrids' 5 to 16% too wide. Oxides' gaps may be further off.", "relaxation_energies": "Missed. 20 were too large by 0.17 eV on average (53% of the measured mean), as an offset and not a factor, and the other hybrids' were larger still. In GaN about 0.07 eV of that comes from how the measured ones are defined. Changes within a host were good to 28%, and those over 0.1 eV had the right sign in 96% of pairs. Ten phonon energies were 37% too low, largely as they leave out the ions beyond the cell.", "light": "Missed. All 16 energies were too low, by 0.45 eV on average (17%; DD-r²SCAN's missed by 12% and HISS's by 11%) and by up to 1.3 in ZnO, though changes over 0.2 eV within a host all had the right sign. Ten widths in GaN were within 11% on average, but their order was unreliable.", "cross_sections": "Missed badly. 30 of 44 got a value. The 16 that release under three times their relaxation energy were off by a median factor of 10, and by up to 10⁵. The other 14 were off by a median factor of about 6,000, and by up to 10¹⁰ or more, nearly all too low, as were all 7 at attractive centres.", "barriers": "Missed. The cross-sections' own had a value for only 11, which missed by 0.02 eV on average, or as much as their size. Of the 16 classical barriers on the curves, 8 were under 0.1 eV, and the rest were 0.12 to 2.3 eV. So a high barrier or a small cross-section here doesn't show that the real capture is slow."}, "known_error": "A random sample, of 69 levels of 25 defects, was repeated in HSE06 in a cell about twice as large, at one k-point. In gaps over 2 eV the levels moved by 0.3% of the gap on average, the relaxation energies by 1.5% of their mean and the barriers by 5% of theirs. In narrower gaps those were 1.3%, 7% and 27%, the last mostly in a few cases. Cross-sections typically moved under twofold, but at worst by over 10⁵ (in Ge). By the later, fuller set of those repeats, about one in nine distances between the minima, and one in seven Huang–Rhys factors, moved by 10% or more. Searching 26 crossings in all coordinates changed their barriers by about 20% of their mean, and lowered 5 by over 0.1 eV. In a small cell, VASP's HSE06 repeated 172 sums of the two relaxation energies to 0.3% of their mean in the wider gaps, and to 0.5% in the narrower. In one more it ended in another electronic state, and was 55% higher. A barrier that rests on an extended curve is rough. Searching 47 defects again, with three times the random moves, found a state that was over 0.1 eV lower at 5 of their 154 stable charges (3%), all in oxides.", "definitions": "Q is the mass-weighted distance along the straight line from the higher charge's minimum (x = 0) to the lower's (x = 1). A charge's relaxation energy is its energy at the other's structure above its own minimum. Its phonon energy is from the cell's curvature along Q about that minimum, and its Huang–Rhys factor counts the phonons in its relaxation. A barrier on the curves is the least classical energy at which the two states meet, with the carrier at its band's edge. Tunnelling or a crossing off the line can make a real activation energy far lower, and a repulsive centre's field adds to it. Marcus's is (released − λ)²/4λ, for the mean relaxation energy λ, where the two are within twofold. A capture is inverted if it releases more than the final charge's relaxation energy. Light's energies are vertical ones, between the level and that band's edge. They're given where they lie in the gap and both charges keep the carrier on the defect, and don't show that it glows. A width is at half height, for a Gaussian. It takes one vibration along the line for all those in the cell, and so is narrower than they would give wherever soft and stiff ones both take part. A cross-section is for direct capture by many phonons alone, into one final structure, and is the coefficient over √(3kT/m), with the density-of-states mass. It leaves out capture through excited or hydrogen-like states, other vibrations, Auger capture and light, so a real one can be far larger. The carrier is taken to be in its band, though many oxides trap holes by themselves. A host's atom between the sites, with an empty site beside it, has sometimes just swung aside by about 1 Å, with its bonds whole. A small v is a vacancy.", "notes_with_values_in_HSE06_unless_they_name_another_method": ["In this host HSE06 traps a hole with no defect, about 0.18 eV from its band's edge. So a defect binds one only by as much as its level is deeper than that.", "Some of these results are doubtful; see the notes after them."], "band_gap_eV": {"HSE06": 5.29, "DD-r²SCAN": 6.01, "HISS": 6.14, "r²SCAN": 4.15}, "level_above_valence_band_eV": {"HSE06": 4.02, "DD-r²SCAN": 4.31, "HISS": 4.49, "r²SCAN": 3.37}, "distance_between_the_minima_u½Å": {"HSE06": 2.55, "DD-r²SCAN": 2.47, "HISS": 2.41, "r²SCAN": 3.0}, "longest_move_of_an_atom_Å": {"HSE06": 0.31, "DD-r²SCAN": 0.3, "HISS": 0.29, "r²SCAN": 0.41}, "part_of_each_relaxation_energy_from_ions_beyond_the_cell_eV": 0.27, "states": [{"charge": -1, "net_spin_μB": 0, "structure_in_HSE06": "One Rh lies 0.31 Å from a 7-fold site of Zr, with 6 O at 1.97 to 2.24 Å.", "relaxation_energy_eV": {"HSE06": 1.38, "DD-r²SCAN": 1.41, "HISS": 1.5, "r²SCAN": 1.32}, "phonon_energy_meV": {"HSE06": 42, "DD-r²SCAN": 44, "HISS": 47, "r²SCAN": 36}, "Huang_Rhys_factor": {"HSE06": 29.0, "DD-r²SCAN": 29.0, "HISS": 29.0, "r²SCAN": 32.0}}, {"charge": -2, "net_spin_μB": 1, "structure_in_HSE06": "One Rh lies 0.35 Å from a 7-fold site of Zr, with 6 O at 2.01 to 2.56 Å.", "relaxation_energy_eV": {"HSE06": 1.21, "DD-r²SCAN": 1.26, "HISS": 1.4, "r²SCAN": 0.97}, "phonon_energy_meV": {"HSE06": 36, "DD-r²SCAN": 37, "HISS": 40, "r²SCAN": 28}, "Huang_Rhys_factor": {"HSE06": 29.0, "DD-r²SCAN": 30.0, "HISS": 31.0, "r²SCAN": 28.0}}], "electron_capture": {"reaction": "Rh_Zr(-1) + e⁻ → Rh_Zr(-2)", "centre": "repulsive", "energy_released_eV": {"HSE06": 1.27, "DD-r²SCAN": 1.7, "HISS": 1.64, "r²SCAN": 0.78}, "barrier_rests_on_an_extended_curve_in": "r²SCAN", "barrier_on_the_curves_eV": {"HSE06": 0.0, "DD-r²SCAN": 0.08, "HISS": 0.02, "r²SCAN": 0.02}, "Marcus's_barrier_eV": {"HSE06": 0.0, "DD-r²SCAN": 0.02, "HISS": 0.01, "r²SCAN": 0.03}, "emitted_light_eV": {"HSE06": 0.06, "DD-r²SCAN": 0.44, "HISS": 0.25}, "absorbed_light_that_frees_the_carrier_eV": {"HSE06": 2.64, "DD-r²SCAN": 3.11, "HISS": 3.15, "r²SCAN": 2.1}, "direct_multiphonon_cross_section_at_300_K_cm²": {"HSE06": 6.6e-17, "DD-r²SCAN": 1.2e-17, "HISS": 3.6e-17, "r²SCAN": 3.9e-17}, "its_range_among_the_hybrids_in_decades": 0.7, "in_HSE06": {"coupling_eV_per_u½Å": 0.014, "coupling_taken_at": "Rh_Zr(-2)", "Sommerfeld_factor_at_300_K": 0.012, "coefficient_at_300_K_cm³_per_s": 4.4e-10, "cross_section_cm²": {"150 K": 1.9e-17, "450 K": 1e-16}, "its_activation_energy_near_300_K_eV": 0.04}}, "hole_capture": {"reaction": "Rh_Zr(-2) + h⁺ → Rh_Zr(-1)", "centre": "attractive", "energy_released_eV": {"HSE06": 4.02, "DD-r²SCAN": 4.31, "HISS": 4.49, "r²SCAN": 3.37}, "barrier_on_the_curves_eV": {"HSE06": 1.78, "DD-r²SCAN": 2.08, "HISS": 2.05, "r²SCAN": 1.12}, "Marcus's_barrier_eV": {"HSE06": 1.44, "DD-r²SCAN": 1.65, "HISS": 1.6, "r²SCAN": 1.08}, "emitted_light_eV": {"HSE06": 2.65, "DD-r²SCAN": 2.9, "HISS": 2.99, "r²SCAN": 2.05}, "its_width_at_0_K_eV": {"HSE06": 0.57, "DD-r²SCAN": 0.59, "HISS": 0.61, "r²SCAN": 0.53}, "absorbed_light_that_frees_the_carrier_eV": {"HSE06": 5.23, "DD-r²SCAN": 5.57, "HISS": 5.89}, "doubts_on_the_cross_section": "The coupling along the line is very weak, as it is where symmetry forbids it, so other vibrations, or a band just past the edge, may carry the capture. An attractive centre often captures much faster through its hydrogen-like states.", "direct_multiphonon_cross_section_at_300_K_cm²": {"HSE06": "under 1e-24", "DD-r²SCAN": "under 1e-24", "HISS": "under 1e-24", "r²SCAN": 3.4e-24}, "in_HSE06": {"coupling_eV_per_u½Å": 0.0024, "coupling_taken_at": "Rh_Zr(-1)", "Sommerfeld_factor_at_300_K": 26.0}}, "agreement_between_methods": {"the_level_lies": {"in the gap's upper half": "HSE06, DD-r²SCAN, HISS and r²SCAN"}, "the_lower_barrier_on_the_curves_is": {"the electron's": "HSE06, DD-r²SCAN, HISS and r²SCAN"}, "the_electron's_capture_is": {"inverted": "HSE06, DD-r²SCAN and HISS", "not inverted": "r²SCAN"}, "the_hole's_capture_is": {"inverted": "HSE06, DD-r²SCAN, HISS and r²SCAN"}, "range_of_λ_among_the_hybrids_as_percent_of_its_mean": 12}, "atoms_in_HSE06": {"orbital_that_takes_the_carrier": "By Löwdin's projections at x = 0.5 and one k-point, which can make like atoms differ, it has 61% on Rh1 (mostly d), 11% on O1 (mostly p) and 5% on O4 (mostly p), and 1% on the half of the atoms that is furthest from the defect.", "bonds_and_near_distances_that_change_most_Å_from_-1_to_-2": ["O6–Rh1 2.241 → 2.558", "O1–Rh1 1.970 → 2.185", "O6–Zr3 2.327 → 2.143", "O3–Rh1 2.076 → 2.193", "Zr1–O1 2.085 → 2.003", "Zr1–O7 2.152 → 2.219"], "columns": "atom | place at x = 0, in Å from the defect's middle | move to x = 1, in Å | moments at x = 0 and 1, in μB | Bader charges likewise", "nearest_atoms": ["Rh1 | 0.00 0.00 0.00 | -0.01 -0.07 -0.05 | 0.00 0.80 | 1.45 1.12", "O1 | -0.71 -0.80 -1.65 | -0.05 -0.04 -0.30 | 0.00 0.08 | -1.19 -1.26", "O2 | -1.70 1.02 -0.04 | -0.02 -0.03 0.02 | 0.00 0.00 | -1.21 -1.24", "O3 | 1.13 1.45 -0.97 | 0.07 0.07 0.00 | 0.00 0.02 | -1.29 -1.32", "O4 | -1.03 -1.54 0.97 | -0.03 -0.11 0.00 | 0.00 0.02 | -1.24 -1.26", "O5 | 1.65 -1.21 -0.67 | 0.02 -0.03 -0.04 | 0.00 0.00 | -1.31 -1.33", "O6 | 0.78 1.27 1.68 | 0.06 0.18 0.15 | 0.00 0.03 | -1.31 -1.34", "Zr1 | -2.43 0.35 -1.93 | 0.04 -0.02 0.00 | 0.00 0.00 | 2.73 2.71", "Zr2 | 0.50 2.95 -2.36 | 0.01 0.01 0.02 | 0.00 0.00 | 2.72 2.72", "Zr3 | -0.34 2.90 2.90 | 0.03 0.00 0.00 | 0.00 0.01 | 2.73 2.73", "O7 | -3.99 1.46 -0.95 | -0.03 0.00 0.01 | 0.00 0.00 | -1.39 -1.40", "O8 | -0.24 -1.62 -4.24 | 0.06 -0.10 -0.13 | 0.00 0.00 | -1.34 -1.34"]}, "curves_in_HSE06": {"columns": "x | Q in u½Å | the cell's energy in eV above its own minimum, of Rh_Zr(-1) | of Rh_Zr(-2). Brackets mark a point that the curve leaves out, as one charge's electrons are changing their state there or before it, and a dash one that wasn't obtained.", "points": ["-1.17 | -2.99 | 2.638 | –", "-0.90 | -2.30 | 1.432 | –", "-0.62 | -1.59 | 0.629 | (2.076)", "-0.33 | -0.85 | 0.166 | 1.486", "0.00 | 0.00 | 0.000 | 0.935", "0.25 | 0.64 | 0.081 | 0.558", "0.50 | 1.28 | 0.308 | 0.251", "0.75 | 1.91 | 0.656 | 0.062", "1.00 | 2.55 | 1.108 | 0.000", "1.37 | 3.51 | 1.947 | 0.134", "1.79 | 4.58 | 3.085 | 0.591", "2.23 | 5.70 | 4.462 | 1.394", "2.70 | 6.88 | 6.122 | 2.600"]}, "repeats": {"HSE06_in_72_sites_at_one_k_point": {"note": "An atom ended 0.3 Å from its start.", "level_above_valence_band_eV": 3.97, "distance_u½Å": 1.99, "relaxation_energies_eV": [1.32, 1.24], "barriers_eV": {"electron": 0.0, "hole": 1.58}, "sum_of_that_cell's_own_two_relaxation_energies_at_those_structures_eV": {"HSE06 in our DFT code": 1.88, "HSE06 in VASP 6.6.1, at 600 eV": 1.871, "the RPA on HSE06's orbitals, in our DFT code, for which one k-point is rough, above all in a narrow gap": 1.835}}, "HSE06_in_288_sites_at_one_k_point": {"level_above_valence_band_eV": 4.03, "distance_u½Å": 2.7, "relaxation_energies_eV": [1.39, 1.21], "barriers_eV": {"electron": 0.0, "hole": 1.79}, "cross_sections_at_300_K_cm²": {"electron": 5.5e-16, "hole": "under 1e-24"}}}, "host_crystal": {"primitive_cell_Å": ["5.1534 0.0000 -0.0098", "0.0000 5.2249 0.0000", "-0.8617 0.0000 5.2606"], "supercell_matrix": [[-1, -2, -1], [1, -2, 1], [-2, 1, 1]], "nearest_image_Å": 12.5, "means_over_directions_in_r²SCAN": {"optical_permittivity": 4.86, "static_permittivity": 20.1, "mean_longitudinal_optical_phonon_meV": 87}, "masses_of_one_band_and_valley_in_HSE06": {"electron": {"density_of_states": 3.1, "harmonic_mean": 1.4}, "hole": {"density_of_states": 3.3, "harmonic_mean": 2.6}}}, "notes_on_the_results": {"notes_with_values_in_HSE06_unless_they_name_another_method": ["Rh_Zr(-2) is never the lowest charge (a negative U), by at least 0.00 eV: -1 and -3 are equal at 4.02 eV from the valence band's edge.", "In r²SCAN the carrier changes its orbital on the defect between the minima. The curves keep to one orbital, so barriers beyond that change are less sure."]}, "run_times": ["HSE06 relaxation and search for lower electronic states in our DFT code, 3 runs (144 atoms): 34 to 45 s each on one H200.", "HSE06 in our DFT code: both charges' relaxations, the points of both curves, and the searches for lower electronic states, 3 runs (72 to 288 atoms): 138 to 672 s each on one H200.", "HSE06 relaxation of the perfect supercell, and band edges in the primitive cell, in our DFT code, 3 runs (72 to 288 atoms): 16 to 21 s each on one H200.", "HSE06 electron–phonon couplings with the band edges in our DFT code, 2 runs (144 to 288 atoms): 131 to 500 s each on one H200.", "DD-r²SCAN in our DFT code: both charges' relaxations, the points of both curves, and the searches for lower electronic states (144 atoms): 337 s on one H200.", "DD-r²SCAN relaxation of the perfect supercell, and band edges in the primitive cell, in our DFT code (144 atoms): 24 s on one H200.", "HISS in our DFT code: both charges' relaxations, the points of both curves, and the searches for lower electronic states (144 atoms): 335 s on one H200.", "HISS relaxation of the perfect supercell, and band edges in the primitive cell, in our DFT code (144 atoms): 33 s on one H200.", "r²SCAN in our DFT code: both charges' relaxations, the points of both curves, and the searches for lower electronic states (144 atoms): 1,124 s on 32 vCPUs (Intel Xeon).", "r²SCAN relaxation of the perfect supercell, and band edges in the primitive cell, in our DFT code (144 atoms): 12 s on 32 vCPUs (AMD EPYC).", "two points in the RPA on HSE06's orbitals in our DFT code, in the small cell (72 atoms): 116 s on one H100.", "two points in the RPA on HSE06's orbitals in our DFT code, in the small cell (72 atoms): 171 s on one H200."]}